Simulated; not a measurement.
{"formula": "Hf3CuN", "space_group": "Cmcm", "property": "orbital make-up of the electronic states", "method": {"name": "r²SCAN, with Löwdin's projections of the states", "program": "our DFT code", "known_error": "In our tests on 61 crystals, our DFT code and VASP agreed within 0.05 eV on a centre and 1 point on a share nine times in ten, but another choice of orbitals often changes a share by 10 to 60% of itself, and typically moves a centre by 0.1 eV, or by 0.3 for an early metal's d and 0.7 for a metal's p."}, "notes": ["Our DFT code projects the states on free atoms' orbitals, made orthogonal by Löwdin's method, and our own script averages over energy, so counts and shares are approximate.", "A shell's centre is the mean energy of the middle 80% of its filled states, over all its element's atoms, and its marks are the means around their 10% and 90% points. Its count includes its share of the bonds, so a formally empty shell has one too.", "What a shell has below the lowest energy that is counted, as in the 2s bands of N, O and F, is left out, so its count can be short.", "Energies are from the Fermi level, and states are counted down to −12 eV. A shell may have gaps between its marks, so its centre is a mean and needn't be a level. Weight in a distant band can pull a mark far out, and the centre too.", "Densities of states are of both spins, and are converged to about 5%, except beside narrow peaks and in dips. Those at the Fermi level are averaged over about 0.1 eV, so beside a steep edge they take in its tail.", "The rest of the states lies in shells that aren't named, such as most elements' outer s, or in no orbital, as between the atoms. Most metals' empty p shells aren't projected on, so their neighbours' counts and shares take in part of that weight.", "These states are calculated without spin–orbit coupling, which would split Hf 5d."], "structure": {"cell": {"a": 3.289, "b": 11.037, "c": 8.716}, "sites": [["Hf", "4c", 0, 0.0566, 0.25], ["Hf", "8f", 0, 0.3695, 0.0542], ["Cu", "4c", 0, 0.7502, 0.25], ["N", "4a", 0, 0, 0]], "relaxed_in": "r²SCAN", "starting_structure": "a calculated one from the Alexandria database"}, "values": {"filled_shells": {"Hf 5d": {"electrons_per_atom": 2.9, "centre_eV": -2.39, "lower_mark_eV": -5.8, "upper_mark_eV": -0.5}, "Cu 3d": {"electrons_per_atom": 9.6, "centre_eV": -3.77, "lower_mark_eV": -4.1, "upper_mark_eV": -3.1}, "N 2p": {"electrons_per_atom": 4.1, "centre_eV": -5.35, "lower_mark_eV": -6.6, "upper_mark_eV": -3.2}}, "states_at_the_fermi_level_per_eV_per_atom": 0.6, "mean_states_per_eV_per_atom_in_ranges_from_the_fermi_level": {"−1.5 to 0 eV": 0.64, "−0.3 to 0 eV": 0.5, "0 to 0.3 eV": 0.63, "0 to 1.5 eV": 0.54}, "shares_at_the_fermi_level_percent": {"Hf 5d": 79, "Cu 3d": 6, "N 2p": 2, "the rest": 14}, "states_at_the_fermi_level_per_eV_per_atom_of_its_element": {"Hf 5d": 0.79, "Cu 3d": 0.17, "N 2p": 0.046}}, "ground_state": {"method": "r²SCAN", "program": "our DFT code", "energy_above_hull_meV_per_atom": 0, "magnetic_order": "none"}, "notes_on_the_results": {"notes": ["Within 1.5 eV of the Fermi level the density of states, per eV and atom and averaged over about 0.1 eV, is highest (0.91) at −1.00 eV. It stays above half of that from −2.28 to −0.58 eV, which reaches beyond those 1.5 eV. Within 1.5 eV of the Fermi level it is lowest (0.38) at the upper end of that range."]}, "run_times": {"this_property": ["Our DFT code, r²SCAN single point with density of states (10 atoms, 484 k-points, 3,528-point k-mesh for the density of states): 53 s on 16 vCPUs (AMD EPYC)."]}}